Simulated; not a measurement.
{"material": "A free film of monoclinic (P2₁/c) ZrO2 with (-101) faces, 10 layers of cations thick, at its crystal's own lattice, bare", "series": ["A free film of monoclinic (P2₁/c) ZrO2 with (-101) faces, at its crystal's own lattice, bare. What changes is the thickness.", "A free film of a compound in the phase monoclinic (P2₁/c) with (-101) faces, 10 layers of cations thick, at its crystal's own lattice, bare. What changes is the compound.", "A free film of ZrO2 with faces that come from the fluorite cube's {110}, 10 layers of cations thick, at its crystal's own lattice, bare. What changes is the phase and its face."], "method": "Plane-wave PAW DFT in VASP 6.6.1, with static nuclei and a 600 eV cutoff, on a neutral periodic film of Zr20O40 with 14 Å of vacuum and a dipole correction. It was cut from the crystal's r²SCAN+rVV10 structure (indexed on a cell of 5.130, 5.234 and 5.291 Å at 90.0°, 99.1° and 90.0°), with a face of 5.234 × 6.760 Å at 90.0°. Energies are on a 2×1 k-mesh that is shifted off Γ. Levels are on a 2×2 one with Γ, which can miss a band's edge, and so are HSE06's energies, as differences from r²SCAN+rVV10's. One-shot HSE06 is HSE06's energy and levels on r²SCAN+rVV10's orbitals, without self-consistency. There is no vibrational energy, substrate or electrode. The learned potential PET-MAD, with an electrostatic term of ours, relaxed 232 arrangements of a face on 1 cut between the layers of cations, with the inside held, and then 10 whole films. It also relaxed 6 starts made from the forms that like films take at another thickness or strain, in a smaller cell or in a like compound. With steps from PET-MAD, r²SCAN+rVV10 relaxed 1 structure. No larger cell was searched, and no other phase unless this film or a like one fell into it. Every atom was free, with no symmetry. The other functionals' values are single points on that structure and on its crystal's. By our own marks, a film keeps its phase if at most a twentieth of its middle layers' bonds break, as few are new, and as vectors they lie within 0.42 Å of the crystal's on average. A bond that moves by over 1.2 Å counts as broken.", "known_errors": ["r²SCAN+rVV10's bare surface energies, as means over Wulff shapes, against 17 measured on oxides, nearly all by calorimetry on powders: 28% off on average (our mark is 25%), and 7 are too large in size; the changes between them are 79% off (mark 50%), and 37 of 49 go the right way. This missed our marks. The measurements disagree too: monoclinic ZrO2 has 3.45 J/m² by its heat of solution (Radha et al., 2009), and 1.93 by that of adsorbing water (Drazin and Castro, 2015).", "r²SCAN+rVV10's shifts of the outer atoms, against 18 from diffraction on TiO2, Al2O3, MgO and ZnO: 64% off on average (our mark is 40%), and 12 are too large in size; 16 of 18 have the right sign. This missed our marks.", "The crystals' ionisation energies in HSE06, one-shot or self-consistent, against 9 from photoemission on oxides and GaN: 7% off on average (our mark is 10%), and 3 are too large in size; the changes between them are 71% off (mark 50%), and 24 of 27 go the right way. This missed our marks.", "A search with twice the effort, from another seed, found a lower form, by over 0.02 J/m², in 0 of 40 bare films that keep their phase. The largest gain was 0.00 J/m², or 0% of their mean surface energy.", "The records give the forms so found, but a film with no such start may have missed as much.", "In PBEsol, Quantum ESPRESSO's energies for each area differ from VASP's by 1.1% on average, in 82 of our bare films.", "On average over the 319 of our bare ZrO2 films that had both, one-shot HSE06 differs from self-consistent HSE06 by 0.2% in the energy for each area, +0.05 eV (+0.6%) in the ionisation energy and +0.12 eV (+2.4%) in the gap."], "thickness_at_the_crystal's_density_nm": 1.98, "r²SCAN+rVV10_phase": "Of the 78 bonds that its middle has as cut, it has broken 0, and it has made 0 new. As vectors they lie 0.08 Å from the crystal's. The coordination there is 6.8. So it keeps its phase.", "energies": {"about": "The film's energy over that of its crystal, for the area of its two faces, so it's their mean.", "surface_energy_J_per_m2": {"r²SCAN+rVV10": 1.653, "r²SCAN": 1.464, "PBEsol": 1.34, "LDA": 1.516, "one-shot HSE06": 1.366, "spread_as_percent_of_the_main_value": 19}, "the_compound's_usual_phase": "monoclinic (P2₁/c)", "the_film's_energy_over_that_phase's_crystal_meV_per_cation": {"r²SCAN+rVV10": 364.9, "r²SCAN": 323.2, "PBEsol": 295.9, "LDA": 334.7, "one-shot HSE06": 301.6}}, "r²SCAN+rVV10_stress": {"about": "The film's stress beyond its crystal's, as the mean of its two faces. It's positive where a face would shrink, and x is along the cell's first axis.", "surface_stress_N_per_m": {"xx": -3.62, "yy": 1.74, "xy": -0.03}}, "levels_eV": {"the_top's_vacuum_over_the_bottom's": {"r²SCAN+rVV10": 0.0, "r²SCAN": 0.0, "PBEsol": 0.0, "LDA": 0.0}, "about_the_edges": "Against the vacuum beside each face. The film's own edges are its last filled and first empty levels, wherever in the film they lie. The crystal's edges are those of the bulk, placed by the mean potential at the middle layers' cations, so they leave out surface states and confinement.", "the_film's_own_edges": {"r²SCAN+rVV10": {"top": {"ionisation_energy": 6.65, "electron_affinity": 2.38}, "bottom": {"ionisation_energy": 6.66, "electron_affinity": 2.39}, "gap": 4.27}, "one-shot HSE06": {"top": {"ionisation_energy": 7.39, "electron_affinity": 1.93}, "bottom": {"ionisation_energy": 7.39, "electron_affinity": 1.93}, "gap": 5.46}}, "the_crystal's_edges": {"r²SCAN+rVV10": {"top": {"ionisation_energy": 6.56, "electron_affinity": 2.41}, "bottom": {"ionisation_energy": 6.56, "electron_affinity": 2.42}, "gap": 4.14}, "one-shot HSE06": {"top": {"ionisation_energy": 7.29, "electron_affinity": 1.98}, "bottom": {"ionisation_energy": 7.29, "electron_affinity": 1.98}, "gap": 5.31}}}, "r²SCAN+rVV10_structure": {"about": "Coordinations are Hoppe's effective ones, with their weighted bond lengths. An anion's charge is Bader's, with its hydrogens'. A face's anions are those down to 1.2 Å under its outer layer of cations.", "space_group_within_0.05_A": "P2_1", "its_cut_leaves_two_like_faces": true, "the_crystal": {"coordination": 6.7, "bond_A": 2.143, "bader_charge_e": 2.67, "anions": ["4 O on 3 cations at 2.10 Å, -1.31 e", "4 O on 4 cations at 2.21 Å, -1.36 e"]}, "layers_of_cations_from_the_top": {"coordination": [4.8, 6.8, 6.9, 6.8, 6.8, 6.8, 6.8, 6.9, 6.8, 4.8], "bond_A": [2.044, 2.14, 2.163, 2.142, 2.144, 2.143, 2.142, 2.162, 2.14, 2.044], "bader_charge_e": [2.59, 2.66, 2.67, 2.68, 2.67, 2.67, 2.68, 2.67, 2.66, 2.59]}, "spacings_between_them_A": [1.736, 1.863, 2.014, 1.949, 1.966, 1.949, 2.015, 1.863, 1.739], "their_changes_from_the_crystal's_percent": [-12.4, -6.0, 1.6, -1.7, -0.8, -1.7, 1.6, -6.0, -12.3], "each_face's_anions_and_any_foreign_ones_inside": {"top": ["1 O on 2 cations at 2.00 Å, -1.29 e", "3 O on 3 cations at 2.11 Å, -1.31 e"], "bottom": ["1 O on 2 cations at 2.00 Å, -1.29 e", "3 O on 3 cations at 2.11 Å, -1.31 e"]}, "cell_A": [[5.234, 0.0, 0.0], [0.0, 6.76, 0.0], [0.0, 0.0, 33.1]], "fractional_positions": {"O": "0.0130 0.3259 0.7891; 0.7540 0.8679 0.7695; 0.2287 0.8219 0.7612; 0.6016 0.5467 0.7386; 0.7259 0.1408 0.7127; 0.0916 0.4658 0.7113; 0.2515 0.0921 0.7059; 0.8732 0.8176 0.6834; 0.3957 0.6740 0.6702; 0.7520 0.3908 0.6511; 0.2369 0.3233 0.6410; 0.6389 0.0643 0.6202; 0.1348 0.9113 0.6184; 0.7439 0.6509 0.5938; 0.2581 0.5854 0.5851; 0.8523 0.3218 0.5593; 0.3527 0.1632 0.5589; 0.7574 0.9075 0.5344; 0.2399 0.8386 0.5256; 0.1498 0.4234 0.5001; 0.6500 0.5804 0.5000; 0.7397 0.1654 0.4745; 0.2573 0.0964 0.4657; 0.8526 0.8410 0.4412; 0.3518 0.6822 0.4409; 0.7579 0.4190 0.4150; 0.2437 0.3533 0.4063; 0.6347 0.0932 0.3816; 0.1385 0.9400 0.3798; 0.7365 0.6814 0.3591; 0.2519 0.6139 0.3490; 0.8953 0.3310 0.3300; 0.3727 0.1875 0.3167; 0.7510 0.9131 0.2942; 0.5918 0.5393 0.2887; 0.2255 0.8645 0.2874; 0.1013 0.4586 0.2616; 0.7284 0.1834 0.2389; 0.2536 0.1374 0.2306; 0.5117 0.6796 0.2109", "Zr": "0.9647 0.5867 0.7605; 0.0032 0.0803 0.7559; 0.5181 0.8495 0.7166; 0.4589 0.3700 0.6949; 0.9563 0.1030 0.6552; 0.0396 0.6194 0.6437; 0.5361 0.3611 0.5952; 0.4580 0.8713 0.5820; 0.9604 0.6161 0.5380; 0.0394 0.1302 0.5214; 0.5393 0.8735 0.4786; 0.4602 0.3877 0.4621; 0.9577 0.1330 0.4181; 0.0359 0.6431 0.4049; 0.5393 0.3851 0.3564; 0.4559 0.9019 0.3449; 0.9586 0.6356 0.3052; 0.0175 0.1559 0.2835; 0.5028 0.9251 0.2441; 0.4641 0.4185 0.2395"}}, "run_times": ["a crystal's r²SCAN+rVV10 relaxation in VASP, with steps from PET-MAD (12 atoms): 274 s on 16 vCPUs (AMD EPYC).", "a search of the faces with the learned potential PET-MAD, 2 runs (60 atoms): 103 to 275 s each on 16 vCPUs (AMD EPYC, Intel Xeon).", "a film's r²SCAN+rVV10 relaxation in VASP, with steps from PET-MAD (60 atoms): 1,782 s on 16 vCPUs (Intel Xeon).", "relaxations with the learned potential PET-MAD, 2 runs (60 atoms): 41 to 42 s each on 8 vCPUs (AMD EPYC, Intel Xeon).", "a film's single points in VASP, in r²SCAN+rVV10, r²SCAN, PBEsol and the LDA, with Bader's charges by critic2 (60 atoms): 1,272 s on 16 vCPUs (AMD EPYC).", "a film's one-shot HSE06 single point in VASP, after one in r²SCAN+rVV10 (60 atoms): 1,388 s on 16 vCPUs (AMD EPYC).", "a crystal's single points in VASP, in r²SCAN+rVV10, r²SCAN, PBEsol and the LDA, with Bader's charges by critic2 (12 atoms): 153 s on 8 vCPUs (AMD EPYC).", "a crystal's one-shot HSE06 single point in VASP, after one in r²SCAN+rVV10, 2 runs (12 atoms): 177 to 197 s each on 8 vCPUs (AMD EPYC).", "a crystal's single points in VASP, in r²SCAN+rVV10, r²SCAN, PBEsol and the LDA, with Bader's charges by critic2 (12 atoms): 179 s on 16 vCPUs (AMD EPYC)."]}